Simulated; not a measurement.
{"formula": "PbPo", "space_group": "Fm-3m", "property": "lattice thermal conductivity", "of": {"temperature_K": 600}, "method": {"name": "the phonons' Boltzmann equation with three-phonon, four-phonon and isotope scattering, and wave-like tunnelling between branches, on forces from r²SCAN+rVV10", "program": "The DFT code, phono3py 4.13 and FourPhonon 1.3, with our own scripts for the force constants", "known_error": "In our tests near 300 K, some in PBEsol, crystals that were too anharmonic for this method or had imaginary modes came out at 0.3 to 4 times the measured value."}, "notes": ["Po is taken as one isotope, and the defects that radioactive decay leaves in a real crystal, which lower its conductivity, are left out.", "Wavevectors q are in the reciprocal axes of the conventional cell.", "The vibrations are calculated without spin–orbit coupling, which can shift them with such heavy atoms.", "The remaining notes are on the crystal's structure and ground state.", "Rough estimates, from structures that learned potentials relaxed, put some other structures of this formula higher, and DFT didn't calculate them.", "Nearly all the compounds of Po from which the hull is built are copies of like elements' compounds, so a missing competing phase is likelier than usual.", "Without spin–orbit coupling, the gap in r²SCAN+rVV10 of a compound of Pb, Bi or Po can be far wider than the real one, as it is in PbTe and Bi₂Te₃.", "With spin–orbit coupling a gap in r²SCAN+rVV10 is usually too narrow, so it needn't be nearer the real one than the gap without."], "caution": "Some of these results are doubtful; see the notes after them.", "values": {"conductivity_W_per_m_K": null}, "structure": {"cell": {"a": 6.618}, "sites": [["Pb", "4a", 0, 0, 0], ["Po", "4b", 0.5, 0.5, 0.5]], "relaxed_in": "r²SCAN+rVV10", "starting_structure": "a measured one from the Crystallography Open Database"}, "ground_state": {"method": "r²SCAN+rVV10", "program": "dft", "energy_above_hull_meV_per_atom": 0, "magnetic_order": "none"}, "notes_on_the_results": {"notes": ["The conductivity isn't settled, since in displacements as large as thermal motion's at 600 K the cubic forces are 41.3% of the harmonic ones, and we trust force constants of the lattice at rest only up to 30%. The fitted force constants give no imaginary phonon.", "Its phonons' widths are on average 16.4% of their frequencies, counting none as over 100%, where we trust this perturbation theory only up to 8%. Without four-phonon scattering, whose calculated rates are unsure once they are so high, the mean width would be 9.6%. The solution itself came to 0.82 W/(m K), as a mean over directions. That and the figures below may be far off, and count as no values. In our tests, crystals that were too anharmonic mostly came out at 0.4 to 0.9 times their measured conductivities, but CuI at 4 times. The force constants were fitted to the forces in 72 randomly displaced supercells, with Born charges found by perturbation theory with r²SCAN.", "The heat capacity is 1.14 MJ/(m³ K). In displacements as large as classical thermal motion's, the cubic forces are 41% of the harmonic ones. The strongest bonds set that figure, which says little of a loosely held atom. Over all the modes, most of which carry little heat, the phonons' widths are on average 16.4% of their frequencies, and would be 9.6% without four-phonon scattering. Four-phonon collisions make 32% of the scattering of those that carry the heat.", "Half of the heat is carried by phonons below 32 cm⁻¹, and nine tenths below 67, in a spectrum that reaches 99. Half is carried by free paths of over 2.3 nm, in modes that hold 12% of the heat capacity. Half is carried by phonons that are faster than 1.7 km/s, and half by those that live longer than 1.3 ps. These medians follow whichever modes still carry the heat, so more scattering can raise them.", "By frequency, 15% of the heat is carried below 20 cm⁻¹, and from there, in steps of 10 cm⁻¹, the shares are 26, 24, 12, 7, 7 and 5%, with 3% above 80. By branch, counted from the lowest at each wavevector, they are 34, 29, 22, 4, 6 and 4%.", "These are the 8 modes with the largest shares of the heat on this mesh of 9,261 wavevectors, each with its number of equivalent wavevectors, its frequency, speed and lifetime, and their joint share: branch 3 at q = (1/21, 1/21, 1/21), ×8, 10 cm⁻¹, 2.4 km/s, 32 ps, 2.5%; branch 1 at q = (5/21, 1/7, 1/21), ×48, 15 cm⁻¹, 1.6 km/s, 5.7 ps, 0.8%; branch 3 at q = (1/7, 1/21, 1/21), ×24, 24 cm⁻¹, 3.1 km/s, 2.7 ps, 0.7%; branch 3 at q = (2/21, 2/21, 0), ×12, 18 cm⁻¹, 2.7 km/s, 6.5 ps, 0.7%; branch 2 at q = (1/7, 1/21, 1/21), ×24, 11 cm⁻¹, 1.9 km/s, 6.9 ps, 0.7%; branch 2 at q = (1/3, 1/7, 1/21), ×48, 26 cm⁻¹, 2.3 km/s, 2.4 ps, 0.6%; branch 1 at q = (2/7, 4/21, 2/21), ×48, 21 cm⁻¹, 2.0 km/s, 3.0 ps, 0.6%; branch 1 at q = (1/7, 1/7, 1/21), ×24, 12 cm⁻¹, 1.9 km/s, 5.9 ps, 0.6%. The modes nearest Γ also stand for the longer waves that the mesh misses, so their shares, and those of the lowest frequencies, depend on the mesh. The four-phonon rates are sampled at random, so the lifetime and share of a mode that is scattered mostly that way can be far off.", "It would be 61% higher without four-phonon scattering, the same with one isotope of each element, and 7% lower by relaxation times, which treat every collision as resisting the flow. Tunnelling between modes gives 18% of it, or 0.14 W/(m K), which is left out of the shares of the heat above. Our own correction for the longest sound waves, which phono3py's mesh samples poorly, gives 2% of the conductivity. In grains of 100 nm, whose walls scatter every phonon, it is 0.78 W/(m K), or 95% as much. That includes 0.14 W/(m K) of tunnelling, which was calculated again with the walls' scattering added to the modes' widths. Of the heat in those grains, tunnelling aside, half is carried below 33 cm⁻¹ and nine tenths below 68, and the lowest three branches carry 84%. Tunnelling isn't calculated again for the mean values without four-phonon scattering and with one isotope of each element, but is held at 0.14 W/(m K).", "By the fitted force constants, the lowest optical mode at Γ is 24 cm⁻¹, with 50% of its kinetic energy on Pb and 50% on Po; and the lowest mode of the waves that double the cell, at X, is 16 cm⁻¹, moving the atoms mostly across the wavevector, with 76% of its kinetic energy on Pb and 24% on Po. Under 40 cm⁻¹ the fit can be off by tens of cm⁻¹, and can hide a weak instability. A mode can be low because its atoms are heavy, so these shares needn't show which atom is held most loosely.", "At 600 K its phonons are strongly damped. Heat then also shifts their frequencies, which is left out, and can change the value by a third or more.", "A separate calculation of its harmonic spectrum, by frozen waves, found no imaginary mode at its own wavevectors."]}, "run_times": {"this_property": ["Drawing of randomly displaced supercells: 1 s on 4 vCPUs (AMD EPYC).", "r²SCAN+rVV10 single point, 35 runs: from 57 s (16 atoms, 36 k-points) to 16 min (30 atoms, 18 k-points) on 4 vCPUs, summing to 2.2 h.", "r²SCAN+rVV10 single point, 6 runs: from 6 s (30 atoms, 3×3×3 k-mesh) to 7 s (32 atoms, 20 k-points) on one H100 GPU, summing to 36 s.", "r²SCAN+rVV10 single point, 35 runs: from 17 s (18 atoms, 20 k-points) to 99 s (32 atoms, 18 k-points) on 16 vCPUs, summing to 31 min.", "r²SCAN DFPT permittivity and Born charges with their ground state (2 atoms, 8×8×8 k-mesh, 12×12×12 non-uniform k-mesh for the field's response in a reduced basis): 85 s on 4 vCPUs (Intel Xeon Platinum 8375C).", "phono3py and FourPhonon, phonon Boltzmann transport with three-phonon scattering and randomly sampled four-phonon processes, after a fit of force constants to given forces (2 atoms, 9,261 three-phonon q-points): 3.0 min on 16 vCPUs (AMD EPYC).", "Together these used 18 vCPU-hours and 36 s of an H100."]}}